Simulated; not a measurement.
{"formula": "ZrGa3", "space_group": "I4/mmm", "property": "Seebeck coefficient against doping and temperature", "of": {"carriers": "holes"}, "method": {"name": "Boltzmann equation at a constant relaxation time, on HSE06's bands with spin–orbit coupling, as our own script fitted them to its levels and r²SCAN's", "program": "The DFT code and BoltzTraP2 26.3.1", "known_error": "In our tests on five undoped semimetals at 300 K, it had the wrong sign in two, and missed the measured coefficients by 8 to 79 μV/K, while it gave another, Fe₂VAl, a false gap of about 1 eV. In later tests with the DFT code on ScAs and WSi₂, whose bands overlap by over 1 eV, it had the right signs, and missed their small coefficients by up to 7 μV/K. Our only test on a doped crystal whose bands overlap by over 0.1 eV in r²SCAN was Cu₃SbSe₄, which is really a semiconductor, and there it missed measured coefficients by up to 370 μV/K."}, "notes": ["Each mass is that of one parabolic band with as many holes and the same conductivity or Seebeck coefficient. Those are of the holes alone, and count the undoped crystal's own among them. The Seebeck mass is null where no such band was found.", "The values without an axis are for grains of all orientations side by side.", "While one sign of carrier conducts, the coefficient depends on how the relaxation time changes with energy, and not on its length. The second set of values has scattering in proportion to the density of states, which in doped crystals missed measurements by more, nearly always falling short, and sometimes had the wrong sign. Among undoped semimetals it had the measured sign in CoSi, NbP, NbAs, TaAs and ScAs, but on r²SCAN's bands not in Fe₂VAl.", "Doping only moves the Fermi level in the static crystal's bands, which is crude at 10²¹ per cm³. Phonon drag and polarons are left out, and whether the crystal can be so doped or so heated isn't calculated."], "caution": "Some of these results are doubtful; see the notes after them.", "structure": {"cell": {"a": 3.951, "c": 17.465}, "sites": [["Zr", "4e", 0, 0, 0.1184], ["Ga", "4c", 0, 0.5, 0], ["Ga", "4d", 0, 0.5, 0.25], ["Ga", "4e", 0, 0, 0.3767]], "relaxed_in": "r²SCAN", "starting_structure": "a calculated one from the Materials Project"}, "values": {"seebeck_coefficient_microvolt_per_K": null}, "ground_state": {"method": "r²SCAN", "program": "dft", "energy_above_hull_meV_per_atom": 0, "magnetic_order": "none"}, "notes_on_the_results": {"notes": ["The interpolation misses further points by about 18 meV, which is more than our check allows. So the figures are only a guide, and aren't counted as this crystal's values.", "The bands are r²SCAN's, corrected by a fit to HSE06's own levels at 65 k-points. Near the edges the fit misses a point that is left out of it by about 8 meV, on average.", "The bands have an overlap of 2.61 eV, against an overlap of 2.28 eV in r²SCAN with spin–orbit coupling. A narrow gap or an overlap can change much with the method, and these results with it. HSE06 was made self-consistent on a thin k-mesh, which can widen a narrow gap by about 0.05 eV.", "Within 0.3 eV of their top, the valence bands have maxima at Γ (one valley), at a point near k = (0.3, 0.04, 0.97) (8 valleys, 0.13 eV lower), at a point near k = (0.46, 0, 0.63) (8 valleys, 0.14 eV lower), at a point near k = (0.5, 0, 0) (4 valleys, 0.17 eV lower) and further off at other points. Here k is in the reciprocal axes of the conventional cell. Valleys with a barrier of under 15 meV between them count as one.", "BoltzTraP2 interpolated the bands from 802 k-points that symmetry leaves distinct, and misses further points in and around the overlap by about 18 meV.", "If the real crystal has a gap, even HSE06 may leave it too narrow or closed, since the structure was relaxed without one, which can move the bonds that set it.", "The undoped crystal's own electrons and holes change the coefficient by 10 μV/K or more up to 10²¹ per cm³ at 300 K, up to 10²¹ at 600 K and up to 10²¹ at 900 K, and the second set's often at heavier doping and lower temperature too. Those values, of which some even have their sign reversed, hang on the overlap, and on giving electrons and holes the same relaxation time.", "The undoped values hang on the overlap, and the coefficient above all on the assumption that electrons and holes have the same relaxation time.", "The highest power factor is sought among the dopings of 10¹⁷ to 10²¹ per cm³ that give the coefficient the carriers' own sign, and leave the Fermi level within 0.5 eV of the overlap. At 300 and 600 K it is still rising at one of those limits. At 900 K there is no such doping. At 300 and 600 K its coefficient is under 100 μV/K in size, so the carriers' own conduction of heat would leave a poor thermoelectric."]}, "run_times": {"this_property": ["r²SCAN+SOC single point with band energies, 10 runs (8 atoms, 512 k-points): from 11 s (bands at 6 k-points) to 26 s (bands at 129 k-points) on 16 vCPUs (AMD EPYC), summing to 3.5 min.", "Gaussian-process model of a hybrid's correction to the bands, 4 runs: 1 to 2 s each on 4 vCPUs (Intel Xeon), summing to 5 s.", "HSE06+SOC single point with band energies, 3 runs (8 atoms, 25 k-points, light settings): from 47 s (bands at 18 k-points) to 63 s (bands at 23 k-points) on 16 vCPUs (AMD EPYC), summing to 2.7 min.", "BoltzTraP2, band interpolation and Boltzmann transport (8 atoms, 15 bands, 802 irreducible k-points): 33 s on 4 vCPUs (Intel Xeon).", "BoltzTraP2, band interpolation and search for valleys (8 atoms, 15 bands, 802 irreducible k-points): 25 s on 4 vCPUs (Intel Xeon).", "Together these used 1.7 vCPU-hours."]}}